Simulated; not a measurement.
{"formula": "Ni5SnB", "space_group": "P4/mmm", "property": "relaxed structure and formation energy", "method": {"name": "r²SCAN", "program": "dft", "known_error": "On alloys and other crystals with few anions or none in our tests, it missed measured formation enthalpies by 0.05 eV per atom and volumes by 1.5% on average. Its competing phases and elements may have used any of our builds. Put on one zero, their energies agreed within 0.13 meV per atom in nine of ten, but about one magnetic run in fifty ended in another state."}, "notes": ["A learned potential took the relaxation's first steps, and DFT finished it. No distortion of lower symmetry was looked for, except any that an order of spins or orbitals brings, so the crystal may be unstable against one.", "The values with spin–orbit coupling rest on a further run, with no atom moved and the spins started along c. All the others leave it out.", "The hull is built from a list of measured and predicted phases of these elements, in the same method. Most of those were relaxed by a learned potential and then loosely by DFT, which in a few left the potential's cell as it was.", "In our tests the cohesive energies of 22 transition metals missed by 0.4 eV per atom on average, and a compound carries its elements' errors in proportion.", "The states at the Fermi level are averaged over about 0.1 eV.", "A label such as Ni1 counts that element's sites, in the structure's order.", "Our list of phases has no other structure of this formula, so none was compared.", "r²SCAN puts grey tin, the reference for Sn, about 0.1 eV per atom too far below white tin, the metal (against the real difference in Mehl et al., arXiv:2010.07168). So a metal's formation energy can be about 0.1 eV too high for each Sn atom, as our fit to measured intermetallics also finds, with a wide scatter. That changes its energy above the hull only where elemental Sn is a competing phase."], "caution": "Some of these results are doubtful; see the notes after them.", "values": {"formation_energy_eV_per_atom": -0.135, "energy_above_hull_meV_per_atom": 97, "cohesive_energy_eV_per_atom": 4.81, "band_gap_eV": 0.0, "states_at_fermi_level_per_eV_per_atom": 0.66, "unenhanced_sommerfeld_coefficient_mJ_per_K2_per_mol_of_atoms": 1.56, "density_g_per_cm3": 8.99, "volume_Å3_per_atom": 11.17, "magnetic_order": "ferromagnetic", "kind_of_order_is_decided_in_this_method": false, "net_moment_μB_per_formula_unit": 0.35, "formation_energy_with_spin_orbit_eV_per_atom": -0.134, "band_gap_with_spin_orbit_eV": 0.0, "dimensions_of_bonding": 3, "is_polar": false, "nearest_neighbours_Å": {"Ni–B": 2.12, "Ni–Sn": 2.51}, "neighbours": {"Ni1": "4 Sn at 2.51 Å and 8 Ni at 2.63 Å [cuboctahedron]", "Ni2": "2 B at 2.12 Å (113° apart), 7 Ni (1 at 2.34, 4 at 2.51 and 2 at 2.63 Å) and 2 Sn at 2.63 Å", "Sn": "12 Ni (4 at 2.51 and 8 at 2.63 Å) [cuboctahedron]", "B": "8 Ni at 2.12 Å [BNi₈ cube]"}, "shortest_distances_of_other_pairs_Å": {"Sn–Sn": 3.54}, "lowest_mixture_of_other_formulas": [{"formula": "Ni21Sn2B6", "space_group": "Fm-3m", "share_of_atoms": 0.691, "formation_energy_eV_per_atom": -0.261, "structure_is_from": "the Materials Project"}, {"formula": "Ni3Sn2", "space_group": "Pnma", "share_of_atoms": 0.238, "formation_energy_eV_per_atom": -0.215, "structure_is_from": "the Materials Project"}, {"formula": "Ni", "share_of_atoms": 0.071}], "energy_above_that_mixture_meV_per_atom": 97}, "structure": {"cell": {"a": 3.543, "c": 6.225}, "sites": [["Ni", "1a", 0, 0, 0], ["Ni", "4i", 0, 0.5, 0.3121], ["Sn", "1c", 0.5, 0.5, 0], ["B", "1b", 0, 0, 0.5]], "relaxed_in": "r²SCAN", "before_relaxation": {"source": "a calculated one from the Alexandria database", "space_group": "P4/mmm", "cell": {"a": 3.582, "c": 6.29}, "sites": [["Ni", "1a", 0, 0, 0], ["Ni", "4i", 0, 0.5, 0.3126], ["Sn", "1c", 0.5, 0.5, 0], ["B", "1b", 0, 0, 0.5]]}}, "notes_on_the_results": {"notes": ["The formation energy is relative to ferromagnetic fcc Ni, grey Sn and α-rhombohedral B.", "The magnetic order is undecided, since the lowest states are too close to rank with confidence. DFT often gives a metal weak moments that the real one lacks, so this one's may not be real.", "Its states at the Fermi level have no value with spin–orbit coupling, since the ground state and the further runs with it and without it don't all have the same net moment, which may or may not be the coupling's doing."]}, "run_times": {"relaxation_and_ground_state": ["The learned potential PET-OMat, first guess at the structure, which DFT may not use (7 atoms): 8 s on 4 vCPUs (AMD EPYC).", "r²SCAN single point, 12 runs: from 7 s (7 atoms, 128 k-points, spin-polarised) to 65 s (14 atoms, 200 k-points, spin-polarised, light settings) on 4 vCPUs (Intel Xeon), summing to 4.3 min.", "r²SCAN relaxation (7 atoms, 486 k-points, spin-polarised, 5 steps): 11 s on 16 vCPUs (AMD EPYC).", "r²SCAN single point with band energies (7 atoms, 1,152 k-points, bands at 270 k-points, spin-polarised): 18 s on 16 vCPUs (Intel Xeon).", "r²SCAN single point with density of states, 2 runs (7 atoms, 216 k-points, 1,728-point k-mesh for the density of states, spin-polarised): 30 to 37 s each on 4 vCPUs (Intel Xeon).", "r²SCAN+SOC single point with density of states (7 atoms, 216 k-points, 1,728-point k-mesh for the density of states): 36 s on 16 vCPUs (Intel Xeon).", "Together these used 39 vCPU-minutes."]}}